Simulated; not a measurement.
{"formula": "BaCaGa4", "space_group": "Immm", "property": "relaxed structure and formation energy", "method": {"name": "r²SCAN", "program": "dft", "known_error": "On alloys and other crystals with few anions or none in our tests, it missed measured formation enthalpies by 0.05 eV per atom and volumes by 1.5% on average. Its competing phases and elements may have used any of our builds. Put on one zero, their energies agreed within 0.13 meV per atom in nine of ten, but about one magnetic run in fifty ended in another state."}, "notes": ["A learned potential took the relaxation's first steps, and DFT finished it. No distortion of lower symmetry was looked for, except any that an order of spins or orbitals brings, so the crystal may be unstable against one.", "The hull is built from a list of measured and predicted phases of these elements, in the same method. Most of those were relaxed by a learned potential and then loosely by DFT, which in a few left the potential's cell as it was.", "The states at the Fermi level are averaged over about 0.1 eV.", "The formation energy is relative to bcc Ba, fcc Ca and α-Ga.", "Our list of phases has no other structure of this formula, so none was compared."], "values": {"formation_energy_eV_per_atom": -0.542, "energy_above_hull_meV_per_atom": 47, "cohesive_energy_eV_per_atom": 3.12, "band_gap_eV": 0.0, "states_at_fermi_level_per_eV_per_atom": 0.42, "unenhanced_sommerfeld_coefficient_mJ_per_K2_per_mol_of_atoms": 1.0, "density_g_per_cm3": 4.83, "volume_Å3_per_atom": 26.16, "magnetic_order": "none", "dimensions_of_bonding": 3, "is_polar": false, "nearest_neighbours_Å": {"Ga–Ga": 2.49, "Ca–Ga": 3.45, "Ba–Ga": 3.47}, "neighbours": {"Ba": "12 Ga (4 at 3.47 and 8 at 3.50 Å)", "Ca": "12 Ga (8 at 3.45 and 4 at 3.51 Å)", "Ga": "3 Ga (1 at 2.49 and 2 at 2.50 Å), 3 Ca (2 at 3.45 and 1 at 3.51 Å) and 3 Ba (1 at 3.47 and 2 at 3.50 Å)"}, "lowest_mixture_of_other_formulas": [{"formula": "BaGa2", "space_group": "P6/mmm", "share_of_atoms": 0.5, "formation_energy_eV_per_atom": -0.577, "structure_is_from": "the Materials Project"}, {"formula": "CaGa2", "space_group": "P6_3/mmc", "share_of_atoms": 0.5, "formation_energy_eV_per_atom": -0.601, "structure_is_from": "the Materials Project"}], "energy_above_that_mixture_meV_per_atom": 47}, "structure": {"cell": {"a": 4.314, "b": 7.507, "c": 9.692}, "sites": [["Ba", "2a", 0, 0, 0], ["Ca", "2c", 0.5, 0.5, 0], ["Ga", "8l", 0, 0.3342, 0.247]], "relaxed_in": "r²SCAN", "before_relaxation": {"source": "a calculated one from the Alexandria database", "space_group": "Immm", "cell": {"a": 4.36, "b": 7.587, "c": 9.714}, "sites": [["Ba", "2a", 0, 0, 0], ["Ca", "2c", 0.5, 0.5, 0], ["Ga", "8l", 0, 0.3339, 0.246]]}}, "notes_on_the_results": {"notes": ["No moments survive from a start with parallel spins."]}, "run_times": {"relaxation_and_ground_state": ["The learned potential PET-MAD, first guess at the structure, which DFT may not use (6 atoms): 13 s on 4 vCPUs (Intel Xeon).", "r²SCAN single point, 4 runs (6 atoms): from 10 s (256 k-points, light settings) to 18 s (576 k-points) on 4 vCPUs, summing to 55 s.", "r²SCAN relaxation (6 atoms, 288 k-points, 5 steps): 7 s on 16 vCPUs (AMD EPYC).", "r²SCAN single point with band energies (6 atoms, 288 k-points, bands at 244 k-points): 10 s on 16 vCPUs (AMD EPYC).", "Together these used 9.1 vCPU-minutes."]}}